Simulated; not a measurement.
{"formula": "Ti6CoGa2", "space_group": "P-62m", "property": "altermagnetism and spin splitting", "method": {"name": "r²SCAN", "program": "dft", "known_error": "Its classing of a given order agreed with a second analysis for all 137 antiferromagnets in our tests, so it is as sure as the calculated order and structure."}, "notes": ["The remaining notes are on the crystal's structure and ground state.", "r²SCAN puts the magnetic metals Cr, Fe and Co too low in energy beside many of their compounds, so one that has been made can seem unstable, most of all where that element is among its competing phases.", "r²SCAN can give a metal moments that are too large, or that the real one lacks, and can choose the wrong order."], "structure": {"cell": {"a": 7.31, "c": 3.086}, "sites": [["Ti", "3f", 0.3964, 0, 0], ["Ti", "3g", 0.7488, 0, 0.5], ["Co", "1a", 0, 0, 0], ["Ga", "2d", "1/3", "2/3", 0.5]], "relaxed_in": "r²SCAN", "starting_structure": "a calculated one from the Alexandria database"}, "values": {"is_altermagnet": false, "largest_spin_moment_within_a_sphere_μB": 0.65}, "ground_state": {"method": "r²SCAN", "program": "dft", "energy_above_hull_meV_per_atom": 22, "magnetic_order": "antiferromagnetic"}, "notes_on_the_results": {"notes": ["In the calculated order, spins are opposed in all of the Ti1–Ti1 pairs at 3.09 Å and in 2/3 at 3.88 Å. An element's sites are numbered as they come in the structure. The real crystal's pattern can be another.", "It isn't an altermagnet, since a translation takes one spin's atoms to the other's, which makes the two spins' bands the same at every k-point. None of the orders that were searched is one."]}}